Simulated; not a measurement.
{"formula": "Ca3Ni2Zn9", "space_group": "Immm", "property": "relaxed structure and formation energy", "method": {"name": "r²SCAN", "program": "dft", "known_error": "On alloys and other crystals with few anions or none in our tests, it missed measured formation enthalpies by 0.05 eV per atom and volumes by 1.5% on average. Its competing phases and elements may have used any of our builds. Put on one zero, their energies agreed within 0.13 meV per atom in nine of ten, but about one magnetic run in fifty ended in another state."}, "notes": ["A learned potential took the relaxation's first steps, and DFT finished it. No distortion of lower symmetry was looked for, except any that an order of spins or orbitals brings, so the crystal may be unstable against one.", "The hull is built from a list of measured and predicted phases of these elements, in the same method. Most of those were relaxed by a learned potential and then loosely by DFT, which in a few left the potential's cell as it was.", "In our tests the cohesive energies of 22 transition metals missed by 0.4 eV per atom on average, and a compound carries its elements' errors in proportion.", "The states at the Fermi level are averaged over about 0.1 eV.", "A label such as Ca1 counts that element's sites, in the structure's order.", "The formation energy is relative to fcc Ca, ferromagnetic fcc Ni and hcp Zn.", "Our list of phases has no other structure of this formula, so none was compared."], "structure": {"cell": {"a": 4.241, "b": 9.131, "c": 12.499}, "sites": [["Ca", "2a", 0, 0, 0], ["Ca", "4i", 0, 0, 0.3065], ["Ni", "4h", 0, 0.1927, 0.5], ["Zn", "2d", 0.5, 0, 0.5], ["Zn", "8l", 0, 0.2812, 0.1161], ["Zn", "8l", 0, 0.3514, 0.3371]], "relaxed_in": "r²SCAN", "before_relaxation": {"source": "a calculated one from the Alexandria database", "space_group": "Immm", "cell": {"a": 4.315, "b": 9.343, "c": 12.494}, "sites": [["Ca", "2a", 0, 0, 0], ["Ca", "4i", 0, 0, 0.3054], ["Ni", "4h", 0, 0.1859, 0.5], ["Zn", "2d", 0.5, 0, 0.5], ["Zn", "8l", 0, 0.2811, 0.1183], ["Zn", "8l", 0, 0.3542, 0.3407]]}}, "values": {"formation_energy_eV_per_atom": -0.255, "energy_above_hull_meV_per_atom": 50, "cohesive_energy_eV_per_atom": 2.31, "band_gap_eV": 0.0, "states_at_fermi_level_per_eV_per_atom": 0.44, "unenhanced_sommerfeld_coefficient_mJ_per_K2_per_mol_of_atoms": 1.05, "density_g_per_cm3": 5.67, "volume_Å3_per_atom": 17.29, "magnetic_order": "none", "dimensions_of_bonding": 3, "is_polar": false, "nearest_neighbours_Å": {"Zn–Zn": 2.47, "Ni–Zn": 2.5, "Ca–Zn": 2.95, "Ca–Ni": 2.99}, "neighbours": {"Ca1": "12 Zn (4 at 2.95 and 8 at 3.24 Å)", "Ca2": "2 Ni at 2.99 Å and 14 Zn at 3.07 to 3.50 Å", "Ni": "8 Zn (2 at 2.50, 4 at 2.58 and 2 at 2.76 Å) and 2 Ca at 2.99 Å", "Zn1": "4 Zn at 2.47 Å, 4 Ni at 2.76 Å and 4 Ca at 3.22 Å", "Zn2": "5 Zn (3 at 2.47 to 2.51 and 2 at 2.84 to 2.90 Å), 2 Ni at 2.58 Å and 4 Ca (1 at 2.95, 2 at 3.07 and 1 at 3.50 Å)", "Zn3": "1 Ni at 2.50 Å, 4 Zn (2 at 2.51, 1 at 2.71 and 1 at 2.84 Å) and 5 Ca (2 at 3.09, 1 at 3.23 and 2 at 3.24 Å)"}, "shortest_distances_of_other_pairs_Å": {"Ni–Ni": 3.52, "Ca–Ca": 3.83}, "lowest_mixture_of_other_formulas": [{"formula": "CaZn2", "space_group": "Imma", "share_of_atoms": 0.403, "formation_energy_eV_per_atom": -0.318, "structure_is_from": "the Materials Project"}, {"formula": "Ca2Ni3Zn14", "space_group": "R-3m", "share_of_atoms": 0.319, "formation_energy_eV_per_atom": -0.284, "structure_is_from": "our own calculations"}, {"formula": "CaNi2Zn3", "space_group": "P6/mmm", "share_of_atoms": 0.277, "formation_energy_eV_per_atom": -0.31, "structure_is_from": "the Materials Project"}], "energy_above_that_mixture_meV_per_atom": 50}, "notes_on_the_results": {"notes": ["The relaxed crystal is itself among the listed phases, one from Alexandria.", "No lower state came from starting with parallel or opposed spins."]}, "run_times": {"relaxation_and_ground_state": ["The learned potential PET-OMat, first guess at the structure, which DFT may not use (14 atoms): 10 s on 4 vCPUs (AMD EPYC).", "r²SCAN single point, 8 runs (14 atoms): from 15 s (144 k-points, light settings) to 41 s (135 k-points, spin-polarised, light settings) on 4 vCPUs (Intel Xeon), summing to 3.5 min.", "r²SCAN single point, 5 runs: from 12 s (14 atoms, 400 k-points) to 25 s (28 atoms, 96 k-points, spin-polarised, light settings) on 16 vCPUs (AMD EPYC), summing to 93 s.", "r²SCAN relaxation, 2 runs (14 atoms): 12 s (160 k-points, 6 steps) and 20 s (400 k-points, 5 steps) on 16 vCPUs (AMD EPYC).", "r²SCAN single point with band energies (14 atoms, 288 k-points, bands at 166 k-points): 17 s on 16 vCPUs (AMD EPYC).", "Together these used 52 vCPU-minutes."]}}